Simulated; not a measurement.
{"formula": "Ca2Pt4Si3As", "space_group": "P-4m2", "property": "relaxed structure and formation energy", "method": {"name": "r²SCAN", "program": "our DFT code", "known_error": "On alloys and other crystals with few anions or none in our tests, it missed measured formation enthalpies by 0.05 eV per atom and volumes by 1.5% on average. Its competing phases and elements may have used any of our builds. Put on one zero, their energies agreed within 0.13 meV per atom in nine of ten, but about one magnetic run in fifty ended in another state."}, "notes": ["A learned potential took the relaxation's first steps, and DFT finished it. No distortion of lower symmetry was looked for, except any that an order of spins or orbitals brings, so the crystal may be unstable against one.", "The values with spin–orbit coupling rest on a further run, with no atom moved. All the others leave it out. In our tests on six compounds, our DFT code and VASP differed by 0.01 eV per atom on average in the coupling's effect on the formation energy.", "The hull is built from a list of measured and predicted phases of these elements, in the same method. Most of those were relaxed by a learned potential and then loosely by DFT, which in a few left the potential's cell as it was.", "In our tests the cohesive energies of 22 transition metals missed by 0.4 eV per atom on average, and a compound carries its elements' errors in proportion.", "The states at the Fermi level are averaged over about 0.1 eV.", "A label such as Pt1 counts that element's sites, in the structure's order.", "Our list of phases has no other structure of this formula, so none was compared."], "values": {"formation_energy_eV_per_atom": -0.936, "energy_above_hull_meV_per_atom": 62, "cohesive_energy_eV_per_atom": 5.31, "band_gap_eV": 0.0, "states_at_fermi_level_per_eV_per_atom": 0.42, "unenhanced_sommerfeld_coefficient_mJ_per_K2_per_mol_of_atoms": 0.99, "density_g_per_cm3": 9.44, "volume_Å3_per_atom": 17.94, "magnetic_order": "none", "formation_energy_with_spin_orbit_eV_per_atom": -0.922, "band_gap_with_spin_orbit_eV": 0.0, "states_at_fermi_level_with_spin_orbit_per_eV_per_atom": 0.43, "dimensions_of_bonding": 3, "is_polar": false, "nearest_neighbours_Å": {"Pt–Si": 2.39, "Pt–As": 2.49, "Ca–Si": 3.22}, "neighbours": {"Ca": "6 Si (2 at 3.22 and 4 at 3.29 Å), 2 As at 3.22 Å and 8 Pt (4 at 3.24 and 4 at 3.27 Å) [1 more Si at 3.67 Å]", "Pt1 and Pt2": "4 Si at 2.46 Å, 4 Pt at 3.04 Å and 4 Ca at 3.27 Å", "Pt3": "3 Si (1 at 2.39 and 2 at 2.49 Å), 2 As at 2.49 Å and 4 Ca at 3.24 Å", "Si1": "4 Pt at 2.49 Å and 4 Ca at 3.22 Å", "Si2": "5 Pt (1 at 2.39 and 4 at 2.46 Å) and 4 Ca at 3.29 Å [1 more Ca at 3.67 Å]", "As": "4 Pt at 2.49 Å and 4 Ca at 3.22 Å"}, "shortest_distances_of_other_pairs_Å": {"Si–Si": 3.88}, "lowest_mixture_of_other_formulas": [{"formula": "CaPt2Si2", "space_group": "P4/nmm", "share_of_atoms": 0.625, "formation_energy_eV_per_atom": -1.013, "structure_is_by_analogy": true}, {"formula": "CaPtAs", "space_group": "I4_1md", "share_of_atoms": 0.15, "formation_energy_eV_per_atom": -1.153, "structure_is_from": "Alexandria"}, {"formula": "CaPt3Si2", "space_group": "C2/m", "share_of_atoms": 0.15, "formation_energy_eV_per_atom": -0.988, "structure_is_by_analogy": true}, {"formula": "PtAs2", "space_group": "Pa-3", "share_of_atoms": 0.075, "formation_energy_eV_per_atom": -0.592, "structure_is_from": "the Materials Project"}], "energy_above_that_mixture_meV_per_atom": 62}, "structure": {"cell": {"a": 4.294, "c": 9.727}, "sites": [["Ca", "2g", 0, 0.5, 0.2532], ["Pt", "1a", 0, 0, 0], ["Pt", "1b", 0.5, 0.5, 0], ["Pt", "2g", 0, 0.5, 0.6306], ["Si", "1c", 0.5, 0.5, 0.5], ["Si", "2g", 0, 0.5, 0.876], ["As", "1d", 0, 0, 0.5]], "relaxed_in": "r²SCAN", "before_relaxation": {"source": "a calculated one from the Alexandria database", "space_group": "P-4m2", "cell": {"a": 4.3, "c": 9.895}, "sites": [["Ca", "2g", 0, 0.5, 0.2514], ["Pt", "1a", 0, 0, 0], ["Pt", "1b", 0.5, 0.5, 0], ["Pt", "2g", 0, 0.5, 0.6339], ["Si", "1c", 0.5, 0.5, 0.5], ["Si", "2g", 0, 0.5, 0.8757], ["As", "1d", 0, 0, 0.5]]}}, "notes_on_the_results": {"notes": ["The formation energy is relative to fcc Ca, fcc Pt, diamond Si and black As (not its usual form).", "No lower state came from starting with parallel spins."]}, "run_times": {"relaxation_and_ground_state": ["The learned potential PET-MAD, first guess at the structure, which DFT may not use (10 atoms): 16 s on 4 vCPUs (AMD EPYC).", "Our DFT code, r²SCAN single point, 5 runs (10 atoms): from 12 s (192 k-points, light settings) to 22 s (486 k-points) on 4 vCPUs (AMD EPYC), summing to 86 s.", "Our DFT code, r²SCAN relaxation (10 atoms, 216 k-points, 5 steps): 22 s on 4 vCPUs (AMD EPYC).", "Our DFT code, r²SCAN relaxation (10 atoms, 486 k-points, 4 steps): 11 s on 16 vCPUs (AMD EPYC).", "Our DFT code, r²SCAN single point with band energies (10 atoms, 256 k-points, bands at 126 k-points): 15 s on 16 vCPUs (AMD EPYC).", "Our DFT code, r²SCAN single point with density of states (10 atoms, 147 k-points, 1,176-point k-mesh for the density of states): 21 s on 4 vCPUs (AMD EPYC).", "Our DFT code, r²SCAN+SOC single point with density of states (10 atoms, 147 k-points, 1,176-point k-mesh for the density of states): 41 s on 16 vCPUs (AMD EPYC).", "Together these used 28 vCPU-minutes."]}}